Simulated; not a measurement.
{"formula": "CuCoO2", "space_group": "R-3m", "property": "electronic permittivity and Born charges", "method": {"name": "HSE06 perturbation theory, with the ions held, on the structure from r²SCAN+U (U = 2.3 eV on Co)", "program": "dft", "known_error": "In our tests of HSE06 on 19 crystals without moments, the electronic permittivity was typically 2% from the measured one, and at worst 35% too low."}, "notes": ["The indices and the reflectance, at normal incidence, hold well below the gap and above the vibrations, and the polarisability is by Clausius and Mossotti's relation. A single permittivity is a mean over directions, and the single index and the reflectance follow from the mean electronic permittivity. The principal indices are listed lowest first, and the birefringence is their spread.", "Tensors have x along a and y in the plane of a and b, and a Born tensor is that of the atom at its site's listed position, with a row for each direction of the field.", "The structure's stability wasn't tested in HSE06.", "The remaining notes are on the crystal's structure and ground state.", "r²SCAN+U puts Cu's and Ag's filled d levels too high, so such a compound's gap is typically 0.8 to 1.5 eV too narrow, and can close."], "caution": "Some of these results are doubtful; see the notes after them.", "values": {"electronic_permittivity": 7.01, "refractive_index": 2.65, "principal_refractive_indices": [2.404, 2.762, 2.762], "birefringence": 0.358, "reflectance_below_the_gap": 0.204, "electronic_polarisability_Å3_per_formula_unit": 6.25, "electronic_permittivity_tensor": [[7.63, 0, 0], [0, 7.63, 0], [0, 0, 5.78]], "born_charges_e": [{"site": "Cu", "mean": 0.95, "tensor": [[0.67, 0, 0], [0, 0.67, 0], [0, 0, 1.51]]}, {"site": "Co", "mean": 2.54, "tensor": [[3.15, 0, 0], [0, 3.15, 0], [0, 0, 1.3]]}, {"site": "O", "mean": -1.74, "tensor": [[-1.91, 0, 0], [0, -1.91, 0], [0, 0, -1.41]]}]}, "structure": {"cell": {"a": 2.837, "c": 16.887}, "sites": [["Cu", "3a", 0, 0, 0], ["Co", "3b", 0, 0, 0.5], ["O", "6c", 0, 0, 0.1088]], "relaxed_in": "r²SCAN+U (U = 2.3 eV on Co)", "starting_structure": "a guess, made by putting other elements into another crystal's structure, and relaxing or resizing it with learned potentials"}, "ground_state": {"method": "r²SCAN+U", "program": "dft", "energy_above_hull_meV_per_atom": 0, "magnetic_order": "none"}, "notes_on_the_results": {"notes": ["Where the gap without exact exchange is narrow or closed, as it is here, HSE06's electronic permittivity can be far off.", "The remaining notes are on the crystal's structure and ground state.", "The crystal's relaxation began in space group C2/m with 4 atoms in the primitive cell, and ended within 0.03 Å of the higher symmetry of space group R-3m.", "One compound that might be among its lowest competing phases, Cu₅Co₁₉O₃₂ (structure by analogy, space group R3m, with 56 atoms in its primitive cell), went uncalculated, so the energy above the hull may be too low."]}, "run_times": {"this_property": ["HSE06 single point (4 atoms, 108 k-points): 5 s on 16 vCPUs (Intel Xeon).", "HSE06 DFPT permittivity and Born charges with their ground state (4 atoms, 108 k-points, further k-points of its own for the field's response): 20 s on 16 vCPUs (Intel Xeon).", "Together these used 6.7 vCPU-minutes."]}}